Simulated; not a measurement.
{"formula": "Li4HoEr3S8", "space_group": "R-3m", "property": "band gap", "method": {"name": "HSE06, without phonons or spin–orbit coupling", "program": "our DFT code", "known_error": "In our tests on six semiconductors with 4f electrons in the core, HSE06's gap was narrower than the measured one, mostly an edge of absorption, by 0.35 eV on average and by up to 0.6."}, "notes": ["Whether the gap is direct is left open, since the calculated cell is nearly 4 copies of a smaller one, whose bands it folds together.", "Real 4f levels can lie within the gap, and absorb light below it.", "The remaining notes are on the crystal's structure and ground state.", "Ho and Er are calculated as trivalent, with their 4f electrons held in the core, so those moments and levels are left out. Their PAW files are pslibrary's, regenerated with an added f projector that was set by agreement with VASP."], "values": {"band_gap_eV": 2.91, "gap_type": null, "least_direct_gap_eV": null}, "structure": {"cell": {"a": 7.738, "c": 18.474}, "sites": [["Li", "3a", 0, 0, 0], ["Li", "9e", 0.5, 0, 0], ["Ho", "3b", 0, 0, 0.5], ["Er", "9d", 0.5, 0, 0.5], ["S", "6c", 0, 0, 0.2492], ["S", "18h", 0.1662, 0.8338, 0.084]], "relaxed_in": "r²SCAN", "starting_structure": "a calculated one from the Alexandria database"}, "ground_state": {"method": "r²SCAN", "program": "our DFT code", "energy_above_hull_meV_per_atom": 0, "band_gap_eV": 2.39, "magnetic_order_without_4f_moments": "none"}, "run_times": {"this_property": ["Our DFT code, HSE06 single point with band energies (16 atoms, 3×3×3 k-mesh, bands at 3 k-points): 81 s on 16 vCPUs (Intel Xeon)."]}}